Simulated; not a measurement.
{"formula": "Cm2SiI2", "space_group": "P-3m1", "property": "electric field gradients and quadrupole couplings", "method": {"name": "r²SCAN+rVV10", "program": "dft", "known_error": "In our tests on 74 crystals, none a known magnet or with a U, 83 quadrupole couplings lay typically 10% from the measured ones, but small ones can be far off, and in four salts with nearly degenerate d orbitals Fe's Mössbauer splittings were mostly 1.6 to 3 times too large."}, "notes": ["The gradients are for atoms at rest. Vzz is the tensor's principal value of largest size. A coupling is the size of eQVzz/h, for the isotope's tabulated quadrupole moment Q (Stone, IAEA, INDC(NDS)-0833, 2021).", "Spin–orbit coupling is left out, which can move the gradients at and beside Cm and I. In our tests it moved some heavy elements' by next to nothing, and Bi's in Bi₂Se₃ by over half.", "The gradients are those of the magnetic state, whose order, uneven filling of the orbitals or slight distortion can give a site a gradient or an asymmetry that the structure's symmetry forbids. Where it makes a site's atoms differ, the largest is given. An NQR line leaves out the hyperfine field of that order, which would split it.", "The remaining notes are on the crystal's structure and ground state.", "Nearly all the compounds of Cm from which the hull is built are copies of like elements' compounds, so a missing competing phase is likelier than usual.", "Without a U, r²SCAN+rVV10 can turn an insulating oxide or halide with moments into a metal."], "caution": "Some of these results are doubtful; see the notes after them.", "values": {"sites": {"Cm": {"Vzz_1e21_V_per_m2": null}, "Si": {"Vzz_1e21_V_per_m2": -0.48, "asymmetry": 0.0}, "I": {"Vzz_1e21_V_per_m2": 1.26, "asymmetry": 0.0, "Vzz_axis": "along c", "isotope": "127I", "quadrupole_coupling_size_MHz": 21.0, "highest_NQR_line_MHz": 6.31}}}, "structure": {"cell": {"a": 4.259, "c": 10.719}, "sites": [["Cm", "2d", "1/3", "2/3", 0.1488], ["Si", "1a", 0, 0, 0], ["I", "2d", "1/3", "2/3", 0.6608]], "relaxed_in": "r²SCAN+rVV10", "starting_structure": "a guess, made by putting other elements into another crystal's structure, with its cell estimated from like compounds, by learned potentials and a fit to DFT's volumes"}, "ground_state": {"method": "r²SCAN+rVV10", "program": "dft", "energy_above_hull_meV_per_atom": 0, "magnetic_order": "ferromagnetic", "kind_of_order_is_decided_in_this_method": false}, "notes_on_the_results": {"notes": ["In 10²¹ V/m², Vzz comes out as −0.45 (asymmetry 0.00) at Cm. That isn't given as a value, since the f shell may be partly filled, and this calculation can't be relied on for which of its orbitals are filled.", "By Löwdin's projections, I's p orbital along the axis of Vzz holds 1.74 electrons, and the two across it 1.73 each on average. These counts move charge from anions to cations, so they compare only between sites with like neighbours, and to about 0.03 electron. In our tests an imbalance of under 0.2 electron followed the gradient poorly.", "At Si, a coarser mesh of k-points may change the gradient by up to a quarter, or by 0.04 × 10²¹ V/m² where it is small.", "The remaining notes are on the crystal's structure and ground state.", "The magnetic order is undecided, since the lowest states are too close to rank with confidence.", "r²SCAN+rVV10 can choose the wrong magnetic order in a metal."]}, "run_times": {"this_property": ["r²SCAN+rVV10 single point with electric field gradients, 2 runs (5 atoms, spin-polarised): 67 s (1,125 k-points) and 1.9 min (2,888 k-points) on 16 vCPUs (Intel Xeon).", "r²SCAN+rVV10 single point (5 atoms, 576 k-points, spin-polarised): 2.1 min on 4 vCPUs (Intel Xeon).", "Together these used 57 vCPU-minutes."]}}